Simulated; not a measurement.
{"formula": "UH12C8O6", "space_group": "P-1", "property": "one free layer's structure and bands, and the energy to peel it off the crystal", "method": {"name": "r²SCAN+rVV10, with HSE06 for the gap that is marked so", "program": "dft", "known_error": "In our tests its exfoliation energies lay within the wide scatter of measurements for three crystals and 35% under the one measurement for a fourth, the gaps of 11 monolayers were on average a fifth narrower than tunnelling spectra give on a substrate (which itself narrows them), and the ionisation energies of three dichalcogenides were within 0.15 eV of the usual values on a substrate, so that with the narrow gaps their affinities came out 0.4 to 0.6 eV too large, while wide-gap BN's ionisation energy was 1.5 eV too small. Those tests were all without HSE06."}, "notes": ["Here k is in the reciprocal vectors of the layer's cell.", "The layer's other figures leave out spin–orbit coupling.", "The shortest contact between the crystal's layers is H–H.", "The layer was relaxed with about 14 Å of vacuum between its images, keeping its symmetry, and wasn't tested for distortions or unstable vibrations. Its cell is converged to about 0.3% by its stress, with any steps made between relaxations in fixed cells.", "The space group and the ground state are the bulk crystal's, as are the sizes of the errors in the later notes, though their warnings about the method hold for the layer too.", "The remaining notes are on the crystal's structure and ground state.", "The gap in r²SCAN+rVV10 is typically 20 to 30% too narrow, by our tests.", "With spin–orbit coupling a gap in r²SCAN+rVV10 is usually too narrow, so it needn't be nearer the real one than the gap without."], "caution": "Some of these results are doubtful; see the notes after them.", "structure": {"free_layer": {"layer_group_in_its_standard_setting": "p-1", "cell": {"a": 4.441, "b": 13.67, "gamma": 93.64}, "columns": ["element", "x", "y", "height_Å"], "atoms": [["U", 0.0, 0.0, 0.0], ["H", 0.741, 0.2754, -1.024], ["H", 0.2535, 0.3607, -1.019], ["H", 0.7467, 0.4604, -0.874], ["H", 0.2671, 0.5473, -0.872], ["H", 0.7591, 0.6471, -0.727], ["H", 0.2666, 0.7319, -0.698], ["H", 0.7334, 0.2681, 0.698], ["H", 0.2409, 0.3529, 0.727], ["H", 0.7329, 0.4527, 0.872], ["H", 0.2533, 0.5396, 0.874], ["H", 0.7465, 0.6393, 1.019], ["H", 0.259, 0.7246, 1.024], ["C", 0.4096, 0.1744, -0.264], ["C", 0.586, 0.271, -0.174], ["C", 0.3953, 0.3594, -0.126], ["C", 0.591, 0.4547, -0.024], ["C", 0.409, 0.5453, 0.024], ["C", 0.6047, 0.6406, 0.126], ["C", 0.414, 0.729, 0.174], ["C", 0.5904, 0.8256, 0.264], ["O", 0.9878, 0.9765, -1.731], ["O", 0.1288, 0.1713, -0.44], ["O", 0.5336, 0.0929, -0.141], ["O", 0.4664, 0.9071, 0.141], ["O", 0.8712, 0.8287, 0.44], ["O", 0.0122, 0.0235, 1.731]], "relaxed_in": "r²SCAN+rVV10"}, "bulk_crystal": {"cell": {"a": 4.365, "b": 5.372, "c": 10.487, "alpha": 80.05, "beta": 80.95, "gamma": 85.37}, "sites": [["U", "1a", 0, 0, 0], ["H", "2i", 0.1954, 0.7815, 0.6845], ["H", "2i", 0.2144, 0.5681, 0.3398], ["H", "2i", 0.213, 0.1805, 0.5163], ["H", "2i", 0.2975, 0.5913, 0.5626], ["H", "2i", 0.3056, -0.0017, 0.3908], ["H", "2i", 0.3145, 0.3812, 0.2198], ["C", "2i", 0.3932, 0.6966, 0.6264], ["C", "2i", 0.4092, 0.096, 0.456], ["C", "2i", 0.416, 0.4822, 0.2838], ["C", "2i", 0.4157, 0.3063, 0.8027], ["O", "2i", 0.0502, 0.738, 0.9161], ["O", "2i", 0.149, 0.2553, 0.7877], ["O", "2i", 0.4654, 0.8295, 0.1016]], "relaxed_in": "r²SCAN+rVV10", "starting_structure": "a measured one from the Crystallography Open Database"}}, "values": {"exfoliation_energy_meV_per_Å2": 14.9, "exfoliation_energy_meV_per_atom": 33, "layer_band_gap_eV": 2.85, "layer_gap_is_direct": true, "layer_valence_top_at": "k = (0, 0.5)", "layer_conduction_bottom_at": "k = (0, 0.5)", "layer_band_gap_hse06_eV": 4.62, "layer_band_gap_with_spin_orbit_eV": 2.55, "layer_ionisation_energy_eV": 7.33, "layer_electron_affinity_eV": 4.47, "layer_magnetic_order": "none", "layer_thickness_between_outermost_nuclei_Å": 3.46, "layer_strain_when_freed_percent": {"least": 0.0, "greatest": 1.8}, "layer_spacing_in_the_crystal_Å": 4.01, "shortest_contact_between_layers_Å": 2.29}, "ground_state": {"method": "r²SCAN+rVV10", "program": "dft", "energy_above_hull_meV_per_atom": 107, "magnetic_order": "none"}, "notes_on_the_results": {"notes": ["Where the edges lie is less sure than the gap, since other valleys may come close.", "In HSE06, by the DFT code, at the same positions and without spin–orbit coupling, the layer's gap is 4.62 eV, direct or nearly so. Spin–orbit coupling, which is left out, may narrow this gap, as it does those of UO₃'s forms by 0.4 to 1.0 eV (Wei et al., 2025). Without it, HSE06's gaps for four of those are 0.3 to 1.3 eV wider than the measured ones. A uranyl group also absorbs light from about 2.5 eV (Skrodzki et al., 2018, Sci. Rep. 8, 11629), by an excitation within the group, which a band gap leaves out. The crystal's gap in HSE06 is 4.46 eV.", "In the DFT code's r²SCAN+rVV10, the layer's gap is 2.55 eV with spin–orbit coupling and 2.85 eV without."]}, "run_times": {"this_property": ["r²SCAN+rVV10 single point, 13 runs (27 atoms): from 9 s (84 k-points) to 27 s (10 k-points, cell with vacuum) on 16 vCPUs (AMD EPYC), summing to 3.1 min.", "r²SCAN+rVV10 relaxation in a fixed cell, 7 runs (27 atoms): from 71 s (84 k-points, 9 steps) to 2.4 min (12 k-points, cell with vacuum, 10 steps) on 16 vCPUs (AMD EPYC), summing to 13 min.", "r²SCAN+rVV10 single point with band energies, 4 runs (27 atoms, 10 k-points, cell with vacuum): from 31 s (bands at 51 k-points) to 33 s (bands at 42 k-points) on 16 vCPUs (AMD EPYC), summing to 2.1 min.", "HSE06 single point with band energies (27 atoms, 6 k-points, bands at 9 k-points, cell with vacuum): 9.9 min on 32 vCPUs (AMD EPYC).", "HSE06 single point with band energies (27 atoms, 50 k-points, bands at 6 k-points): 2.5 min on 16 vCPUs (AMD EPYC).", "r²SCAN+rVV10+SOC single point with band energies, 2 runs (27 atoms, 8 k-points, cell with vacuum): 86 s (bands at 10 k-points) and 4.6 min (with a search for the band edges over many further k-points) on 16 vCPUs (AMD EPYC).", "Together these used 12 vCPU-hours."]}}